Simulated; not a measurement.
{"series": "Ti(CH3)Cl3* + SiCl3* → Ti(CH3)Cl2* + SiCl4*, on the clean faces of conductors", "what_changes": "the face", "about": "These values are gathered from the members' own records, and the series may have further members that aren't given here. A pair of members is compared in the methods that have both. The methods disagree on it if two put it in opposite orders, each by more than any stated margin, and it's otherwise too close to tell if one is within that margin. Signs are counted likewise. A percentage is null where the mean size is within the margin. Agreement between methods doesn't show that they're right.", "quantities": [{"quantity": "the reaction's energy, in eV", "methods_and_checks": ["Plane-wave PAW DFT. rev-vdW-DF2 made the structures and vibrations, from starts that learned potentials proposed, and r²SCAN+rVV10, optB88-vdW and RPBE are single points on those structures. optB88-vdW is close kin to rev-vdW-DF2, so their agreement shows little, and RPBE has no dispersion, so it binds large fragments too weakly. A star marks what is adsorbed. Each fragment is alone in its cell on a clean face, where a film that grows is crowded and rough. Energies are electronic, with no zero-point energy unless they say so. Against 9 binding energies of H, O and small molecules on Ru, Rh and Ir, derived from measurements, the mean absolute error was 0.33 eV (29% of the mean size) in rev-vdW-DF2, 0.49 (43%) in r²SCAN+rVV10, 0.33 (29%) in optB88-vdW and 0.29 (25%) in RPBE. In rev-vdW-DF2, all of them were too strong. RPBE's error is mostly that of NH₃ and two alkanes, which it binds too weakly or not at all. In rev-vdW-DF2, 7 differences between them of over 0.2 eV (0.61 on average) were 25% off, and 100% had the right sign. So rev-vdW-DF2 missed our pass mark (0.2 eV and 25%, with differences under 50% off and 85% right in sign). Trends between faces are barely tested. No measured case had a halogen, a precursor or a large ligand, or was on Mo or a compound. In all 26 whole reactions that were checked against tabulated enthalpies (of metal halides, carbonyls and RuO₄), all four methods put the way from the gaseous precursor to the film too far uphill, by a mean 1.6 to 1.9 eV a molecule (47% to 57% of the mean size). Their spread doesn't show this error, and how it's shared among the steps is unknown."], "members": [{"member": "C49-TiSi₂(021)", "note": "Ti(CH3)Cl3* is taken as it lands from the gas, with no full bond from its Ti to the slab. A form with one may be much lower, and may be the one in which it lands on another face. SiCl4* is taken as it lands from the gas, with no full bond from its Si to the slab. A form with one may be much lower, and may be the one in which it lands on another face. Ti(CH3)Cl2* moves an atom of the slab by 1.48 Å, so it doesn't simply lie on the face as that was cut.", "rev-vdW-DF2": -0.26, "r²SCAN+rVV10": -0.31, "optB88-vdW": -0.13, "RPBE": 0.15}, {"member": "C54-TiSi₂(111)", "note": "SiCl4* is taken as it lands from the gas, with no full bond from its Si to the slab. A form with one may be much lower, and may be the one in which it lands on another face. ", "rev-vdW-DF2": 0.97, "r²SCAN+rVV10": 0.88, "optB88-vdW": 1.01, "RPBE": 0.74}, {"member": "C54-TiSi₂(131)", "note": "SiCl4* is taken as it lands from the gas, with no full bond from its Si to the slab. A form with one may be much lower, and may be the one in which it lands on another face.", "rev-vdW-DF2": 1.66, "r²SCAN+rVV10": 1.41, "optB88-vdW": 1.55, "RPBE": 1.03}, {"member": "Ti₅Si₃(0001)", "note": "Ti(CH3)Cl3* has no spin in r²SCAN+rVV10, which would make the slab a stronger magnet. Its energy includes rev-vdW-DF2's change with spin less the clean slab's, of -0.03 eV. Ti(CH3)Cl3* had the program's warning on its electronic state: unconfirmed state. SiCl3* has no spin in r²SCAN+rVV10, which would make the slab a stronger magnet. Its energy includes rev-vdW-DF2's change with spin less the clean slab's, of -0.01 eV. SiCl3* had the program's warning on its electronic state: unconfirmed state. Ti(CH3)Cl2* has no spin in r²SCAN+rVV10, which would make the slab a stronger magnet. Its energy includes rev-vdW-DF2's change with spin less the clean slab's, of -0.03 eV. Ti(CH3)Cl2* had the program's warning on its electronic state: unconfirmed state. SiCl4* has no spin in r²SCAN+rVV10, which would make the slab a stronger magnet. Its energy includes rev-vdW-DF2's change with spin less the clean slab's, of -0.02 eV. SiCl4* had the program's warning on its electronic state: unconfirmed state.", "rev-vdW-DF2": 0.55, "r²SCAN+rVV10": 0.64, "optB88-vdW": 0.56, "RPBE": 0.57}]}, {"quantity": "the barrier, as the rise from the reactants to the highest of them, the top and the products, in eV"}]}